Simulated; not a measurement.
{"formula": "TeSe", "space_group": "Fm-3m", "property": "orbital make-up of the electronic states", "method": {"name": "r²SCAN+rVV10, with Löwdin's projections of the states", "program": "our DFT code", "known_error": "In our tests on 61 crystals, our DFT code and VASP agreed within 0.05 eV on a centre and 1 point on a share nine times in ten, but another choice of orbitals often changes a share by 10 to 60% of itself, and typically moves a centre by 0.1 eV, or by 0.3 for an early metal's d and 0.7 for a metal's p."}, "notes": ["Our DFT code projects the states on free atoms' orbitals, made orthogonal by Löwdin's method, and our own script averages over energy, so counts and shares are approximate.", "A shell's centre is the mean energy of the middle 80% of its filled states, over all its element's atoms, and its marks are the means around their 10% and 90% points. Its count includes its share of the bonds, so a formally empty shell has one too.", "Energies are from the Fermi level, and states are counted down to −17 eV. A shell may have gaps between its marks, so its centre is a mean and needn't be a level. Weight in a distant band can pull a mark far out, and the centre too.", "Densities of states are of both spins, and are converged to about 5%, except beside narrow peaks and in dips. Those at the Fermi level are averaged over about 0.1 eV, so beside a steep edge they take in its tail.", "The rest of the states lies in shells that aren't named, such as most elements' outer s, or in no orbital, as between the atoms.", "These states are calculated without spin–orbit coupling, which would split Se 4p and Te 5p."], "caution": "The crystal's structure or ground state is in some doubt; see the notes after the results.", "values": {"filled_shells": {"Te 5s": {"electrons_per_atom": 1.9, "centre_eV": -11.48, "lower_mark_eV": -13.8, "upper_mark_eV": -6.6}, "Te 5p": {"electrons_per_atom": 3.8, "centre_eV": -3.37, "lower_mark_eV": -7.5, "upper_mark_eV": -0.6}, "Se 4p": {"electrons_per_atom": 4.2, "centre_eV": -3.91, "lower_mark_eV": -7.3, "upper_mark_eV": -1.3}}, "states_at_the_fermi_level_per_eV_per_atom": 0.52, "mean_states_per_eV_per_atom_in_ranges_from_the_fermi_level": {"−1.5 to 0 eV": 0.6, "−0.3 to 0 eV": 0.52, "0 to 0.3 eV": 0.52, "0 to 1.5 eV": 0.57}, "shares_at_the_fermi_level_percent": {"Te 5p": 55, "Se 4p": 38, "Te 5s": 2, "the rest": 5}, "states_at_the_fermi_level_per_eV_per_atom_of_its_element": {"Te 5s": 0.025, "Te 5p": 0.56, "Se 4p": 0.39}}, "structure": {"cell": {"a": 5.978}, "sites": [["Te", "4a", 0, 0, 0], ["Se", "4b", 0.5, 0.5, 0.5]], "relaxed_in": "r²SCAN+rVV10", "starting_structure": "a calculated one from the Alexandria database"}, "ground_state": {"method": "r²SCAN+rVV10", "program": "our DFT code", "energy_above_hull_meV_per_atom": 129, "magnetic_order": "none"}, "notes_on_the_results": {"notes": ["Within 1.5 eV of the Fermi level the density of states, per eV and atom and averaged over about 0.1 eV, is highest (0.84) at −1.40 eV. Within 1.5 eV of the Fermi level it is lowest (0.52) at the Fermi level.", "The remaining notes are on the crystal's structure and ground state.", "Another structure of this formula, one from the Materials Project in space group P1, whose strongest bonds, judged by their lengths, form chains, lies 127 meV per atom below the crystal."]}, "run_times": {"this_property": ["Our DFT code, r²SCAN+rVV10 single point with density of states (2 atoms, 10×10×10 k-mesh, 19×19×19 k-mesh for the density of states): 7 s on 4 vCPUs (Intel Xeon)."]}}